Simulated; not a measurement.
{"material": "Al2Y", "structure_type": "C15", "space_group": "Fd-3m (227)", "method": "Plane-wave PAW DFT, on a perfect, fully ordered crystal. r²SCAN, PBEsol and RPBE each relaxed it at 0 K within its space group, and searched its primitive cell for a lower electronic or magnetic state. Each keeps its own lattice. The main method is r²SCAN, whose lattice and moments any further method takes, with no such search. Spin–orbit coupling is left out unless it's named. The linearised Boltzmann equation was solved with harmonic phonons and their couplings from density-functional perturbation theory. It leaves out thermal expansion, anharmonicity, defects, and scattering by other electrons or by spins. A mean resistivity is that of the mean conductivity. A mean free path is the Fermi surface's ρλ over the resistivity, unless it's weighted by the current.", "lab_check": "This method missed its lab check. At room temperature the main method differed from the measured phonon-limited resistivities of 10 compounds by a factor of 1.6 on average (7 too low). Studies of one compound can differ by 70%. It differed from 16 less certain values, most of which include defects' resistance, by a factor of 1.9 on average (15 too low).", "conventional_cell_by_method": {"r²SCAN": {"a_A": 7.8549}, "PBEsol": {"a_A": 7.8065}, "RPBE": {"a_A": 7.9362}}, "primitive_cell_in_r²SCAN": {"vectors_A": [[0.0, 3.9274, 3.9274], [3.9274, 0.0, 3.9274], [3.9274, 3.9274, 0.0]], "fractional_sites": [["Y", 0.25, 0.25, 0.25], ["Y", 0.0, 0.0, 0.0], ["Al", 0.625, 0.125, 0.625], ["Al", 0.625, 0.625, 0.125], ["Al", 0.125, 0.625, 0.625], ["Al", 0.625, 0.625, 0.625]]}, "by_method": {"r²SCAN": {"resistivity_uohm_cm": {"295 K": 28.1, "373 K": 36.1, "673 K": 61.6}, "at_295_K": {"mean_free_path_nm": 6.2, "current_weighted_mean_free_path_nm": 7.68}, "on_the_0_K_Fermi_surface": {"electron_phonon_coupling": 0.351, "transport_coupling": 0.36, "log_mean_phonon_meV": 22.4, "squared_plasma_energy_eV2": 13.8}}, "PBEsol": {"resistivity_uohm_cm": {"295 K": 34.2, "373 K": 43.2, "673 K": 69.7}, "at_295_K": {"mean_free_path_nm": 4.94, "current_weighted_mean_free_path_nm": 6.28}, "on_the_0_K_Fermi_surface": {"electron_phonon_coupling": 0.395, "transport_coupling": 0.409, "log_mean_phonon_meV": 21.4, "squared_plasma_energy_eV2": 12.5}}, "RPBE": {"resistivity_uohm_cm": {"295 K": 31.3, "373 K": 40.0, "673 K": 67.5}, "at_295_K": {"mean_free_path_nm": 5.51, "current_weighted_mean_free_path_nm": 6.74}, "on_the_0_K_Fermi_surface": {"electron_phonon_coupling": 0.359, "transport_coupling": 0.375, "log_mean_phonon_meV": 21.1, "squared_plasma_energy_eV2": 12.8}}, "r²SCAN with spin–orbit coupling": {"resistivity_uohm_cm": {"295 K": 28.1, "373 K": 36.1, "673 K": 61.8}, "at_295_K": {"mean_free_path_nm": 6.2, "current_weighted_mean_free_path_nm": 7.67}, "on_the_0_K_Fermi_surface": {"electron_phonon_coupling": 0.35, "transport_coupling": 0.359, "log_mean_phonon_meV": 22.4, "squared_plasma_energy_eV2": 13.8}}}, "mean_resistivity_at_295_K": {"range_across_methods_as_percent_of_their_mean": 20.0, "over_copper's_in_the_same_functional": {"r²SCAN": 16.9, "PBEsol": 21.1, "RPBE": 16.8, "r²SCAN with spin–orbit coupling": 16.9}}, "convergence_in_r²SCAN_at_295_K": {"meshes": {"electrons": [12, 12, 12], "phonons": [3, 3, 3], "scattering": [12, 12, 12]}, "compared_with": "only a scattering mesh of half the divisions", "largest_change_of_the_resistivity_along_an_axis_percent": -0.7}, "run_times": ["r²SCAN relaxation of the crystal, with a search for lower electronic states, in the DFT code (6 atoms): 38 s on 16 vCPUs (AMD EPYC).", "PBEsol relaxation of the crystal, with a search for lower electronic states, in the DFT code (6 atoms): 20 s on 32 vCPUs (AMD EPYC).", "RPBE relaxation of the crystal, with a search for lower electronic states, in the DFT code (6 atoms): 39 s on 32 vCPUs (AMD EPYC).", "r²SCAN phonons and phonon-limited resistivity, in the DFT code, 2 runs (6 atoms): 294 to 354 s each on 32 vCPUs (AMD EPYC).", "PBEsol phonons and phonon-limited resistivity, in the DFT code, 2 runs (6 atoms): 175 to 192 s each on 32 vCPUs (AMD EPYC).", "RPBE phonons and phonon-limited resistivity, in the DFT code, 2 runs (6 atoms): 199 to 210 s each on 32 vCPUs (AMD EPYC).", "r²SCAN with spin–orbit coupling phonons and phonon-limited resistivity, in the DFT code, 2 runs (6 atoms): 671 to 1,042 s each on 32 vCPUs (AMD EPYC)."]}